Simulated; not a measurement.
{"formula": "Ca(OH)2", "space_group": "P-3m1", "property": "Seebeck coefficient against doping and temperature", "of": {"carriers": "electrons"}, "method": {"name": "Boltzmann equation at a constant relaxation time, on HSE06's bands with spin–orbit coupling, as our own script fitted them to its levels and r²SCAN's", "program": "The DFT code and BoltzTraP2 26.3.1", "known_error": "In our only tests with gaps over 1 eV in r²SCAN, on three oxides and TiCoSb, whose gaps reach 2.2 eV, it fell short of all 14 measured coefficients, typically by a third."}, "notes": ["BoltzTraP2 interpolated the bands from 154 k-points that symmetry leaves distinct, and misses further points near the edges by about 1 meV.", "Each mass is that of one parabolic band with as many electrons and the same conductivity or Seebeck coefficient.", "The values without an axis are for grains of all orientations side by side.", "While one sign of carrier conducts, the coefficient depends on how the relaxation time changes with energy, and not on its length. The second set of values has scattering in proportion to the density of states, which in doped crystals missed measurements by more, nearly always falling short, and sometimes had the wrong sign.", "The highest power factor is sought among the dopings of 10¹⁷ to 10²¹ per cm³ that give the coefficient the carriers' own sign, and leave the Fermi level within 0.5 eV of the gap.", "Doping only moves the Fermi level in the static crystal's bands, which is crude at 10²¹ per cm³. Phonon drag and polarons are left out, and whether the crystal can be so doped or so heated isn't calculated.", "The remaining notes are on the crystal's structure and ground state.", "The gap in r²SCAN+rVV10 is typically 20 to 30% too narrow, by our tests."], "caution": "Some of these results are doubtful; see the notes after them.", "structure": {"cell": {"a": 3.568, "c": 4.761}, "sites": [["Ca", "1a", 0, 0, 0], ["O", "2d", "1/3", "2/3", 0.2403], ["H", "2d", "1/3", "2/3", 0.4426]], "relaxed_in": "r²SCAN+rVV10", "starting_structure": "a measured one from the Crystallography Open Database"}, "values": {"net_doping_per_cm3": [1e+18, 1e+19, 1e+20, 1e+21], "seebeck_coefficient_microvolt_per_K": {"300 K": [-402, -212, -68, null], "600 K": [-492, -297, -123, null], "900 K": [-546, -349, -165, null]}, "seebeck_coefficient_with_scattering_by_density_of_states_microvolt_per_K": {"300 K": [-353, -168, -44, null], "600 K": [-443, -250, -87, null], "900 K": [-496, -300, -122, null]}, "seebeck_coefficient_by_axis_microvolt_per_K": {"a": {"300 K": [-402, -211, -68, null], "600 K": [-492, -297, -123, null], "900 K": [-546, -349, -165, null]}, "c": {"300 K": [-402, -212, -68, null], "600 K": [-493, -297, -124, null], "900 K": [-546, -350, -166, null]}}, "conductivity_over_relaxation_time_1e18_per_ohm_m_s": {"300 K": [0.056, 0.56, 5.4, null], "600 K": [0.055, 0.55, 5.3, null], "900 K": [0.053, 0.53, 5.2, null]}, "conductivity_over_relaxation_time_by_axis_1e18_per_ohm_m_s": {"a": {"300 K": [0.058, 0.58, 5.6, null], "600 K": [0.057, 0.56, 5.5, null], "900 K": [0.055, 0.55, 5.3, null]}, "c": {"300 K": [0.053, 0.52, 5.0, null], "600 K": [0.051, 0.51, 5.0, null], "900 K": [0.05, 0.5, 4.9, null]}}, "fermi_level_above_the_conduction_band_bottom_eV": {"300 K": [-0.06, 0.01, 0.15, null], "600 K": [-0.17, -0.04, 0.14, null], "900 K": [-0.3, -0.12, 0.11, null]}, "conductivity_mass_in_electron_masses": {"300 K": [0.5, 0.5, 0.52, null], "600 K": [0.51, 0.52, 0.53, null], "900 K": [0.53, 0.53, 0.54, null]}, "seebeck_mass_in_electron_masses": {"300 K": [0.49, 0.49, 0.5, null], "600 K": [0.5, 0.5, 0.5, null], "900 K": [0.5, 0.5, 0.51, null]}, "highest_power_factor_over_relaxation_time_1e10_W_per_m_K2_s": {"300 K": 2.9, "600 K": 8.1, "900 K": 15}, "doping_at_that_power_factor_per_cm3": {"300 K": 3e+19, "600 K": 8e+19, "900 K": 2e+20}, "seebeck_coefficient_at_that_power_factor_microvolt_per_K": {"300 K": -129, "600 K": -136, "900 K": -134}, "gap_of_these_bands_eV": 6.12}, "ground_state": {"method": "r²SCAN+rVV10", "program": "dft", "energy_above_hull_meV_per_atom": 0, "magnetic_order": "none"}, "notes_on_the_results": {"notes": ["The bands are r²SCAN's, corrected by a fit to HSE06's own levels at 67 k-points. Near the edges the fit misses a point that is left out of it by about 1 meV, on average.", "The bands have a gap of 6.12 eV, against a gap of 4.99 eV in r²SCAN with spin–orbit coupling.", "Within 0.3 eV of their bottom, the conduction bands have minima at Γ (one valley).", "A null Seebeck coefficient at one doping is where the Fermi level would lie over 0.5 eV beyond the gap, which wasn't calculated."]}, "run_times": {"this_property": ["r²SCAN single point, 2 runs (5 atoms): 4 s (240 k-points) and 5 s (864 k-points) on 4 vCPUs (AMD EPYC).", "r²SCAN single point with band energies, 2 runs (5 atoms, 240 k-points): 4 s (bands at 131 k-points) and 4 s (bands at 3 k-points) on 4 vCPUs (AMD EPYC).", "r²SCAN+SOC single point with band energies, 5 runs (5 atoms, 240 k-points): from 8 s (bands at 3 k-points) to 13 s (bands at 73 k-points) on 4 vCPUs (Intel Xeon), summing to 54 s.", "Gaussian-process model of a hybrid's correction to the bands, 3 runs: 1 to 2 s each on 4 vCPUs (AMD EPYC), summing to 4 s.", "HSE06+SOC single point with band energies, 2 runs (5 atoms, 108 k-points, light settings): 21 s (bands at 20 k-points) and 30 s (bands at 28 k-points) on 16 vCPUs (Intel Xeon).", "BoltzTraP2, band interpolation and Boltzmann transport (5 atoms, 5 bands, 154 irreducible k-points): 11 s on 4 vCPUs (AMD EPYC).", "BoltzTraP2, band interpolation and search for valleys (5 atoms, 5 bands, 154 irreducible k-points): 4 s on 4 vCPUs (AMD EPYC).", "Together these used 20 vCPU-minutes."]}}